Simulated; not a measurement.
{"formula": "Y2PdPt", "space_group": "P2_1/m", "property": "optical response and colour of a metal", "method": {"name": "r²SCAN", "program": "dft", "known_error": "In our tests on 21 metals, its reflectance near 633 nm missed the measured one by 4 percentage points in the median, but by 19 to 28 in copper, TiN and AuAl₂, and in an earlier test by 38 in VN."}, "notes": ["The spectrum is that of independent particles, without local fields or spin–orbit coupling. The free electrons' damping isn't calculated, but taken as 0.1 eV. The transitions between bands are smeared by 0.1 eV, and their lifetimes, which would smooth peaks and dips, are left out.", "A reflectance is a flat surface's at normal incidence, and the colour is that of its mirror reflection in daylight. They and ε are means over polarisations. The film is free-standing and has that mean ε, and the sunlight is AM1.5G. The sphere is far smaller than the wavelength, and a value for a range is a mean over photon energy.", "The lowest plasmon is taken as the first energy at which ε₁ rises through zero with an ε₂ under 2, or under 5 if that zero is sharp. The strongest peak of energy loss can lie far higher. Over 8 eV ε₁ often grazes zero, so the plasmon can be many eV wide, and another zero could have counted. Its energy hasn't been tested against measurement."], "structure": {"cell": {"a": 5.553, "b": 4.543, "c": 7.028, "beta": 89.98}, "sites": [["Y", "2e", 0.143, 0.25, 0.1786], ["Y", "2e", 0.3592, 0.25, 0.6881], ["Pd", "2e", 0.8505, 0.25, 0.539], ["Pt", "2e", 0.6566, 0.25, 0.044]], "relaxed_in": "r²SCAN", "starting_structure": "a calculated one from the Open Quantum Materials Database"}, "values": {"unscreened_plasma_energy_of_free_electrons_eV": 3.8, "least_unscreened_plasma_energy_over_polarisations_eV": 3.14, "polarisation_of_plasmon_and_onset": "in the direction in which the crystal conducts best", "lowest_plasmon_eV": 11.59, "interband_onset_eV": null, "reflectance_percent": {"450 nm": 46, "550 nm": 45, "633 nm": 47, "650 nm": 48}, "permittivity_at_633_nm": {"ε1": -0.14, "ε2": 13}, "interband_ε2": {"0.5 eV": 45, "0.75 eV": 45, "1 eV": 33, "1.25 eV": 26, "1.5 eV": 17, "2 eV": 13, "3 eV": 11, "5 eV": 7.5}, "plasmonic_quality_−ε1/ε2_at_633_nm": 0.01, "colour_CIELAB": {"L*": 73, "a*": 1, "b*": 0, "C*": 1}, "sunlight_absorbed_by_an_opaque_piece_percent": 44, "daylight_through_a_10_nm_film_percent": 33, "width_of_hyperbolic_range_eV": 0.0, "absorption_of_a_small_sphere_in_water_um2_per_um3": {"400 to 700 nm": 19, "700 to 1350 nm": 6.9}, "mean_interband_ε2_from_800_to_2500_nm": 33}, "ground_state": {"method": "r²SCAN", "program": "dft", "energy_above_hull_meV_per_atom": 1, "magnetic_order": "none"}, "notes_on_the_results": {"notes": ["The free electrons' plasma energy is 3.80 eV (4.3 along b, 3.9 at 4° from c and 3.1 nearly perpendicular to the bc plane). The plasmon is given for light polarised in the direction in which the crystal conducts best. That polarisation's ε₁ first rises through zero at 1.99 eV, but with an ε₂ of 9.2 that is too damped to count as a plasmon. The lowest zero that is sharp, or has little loss, is the plasmon at 11.59 eV.", "For light polarised in the direction in which the crystal conducts best, the ε₂ of the transitions between bands is already over 1 at 0.3 eV, the lowest energy that is looked at, so no onset is given. A clear window, in which it stays under 1 just above the plasmon, is looked for only where the plasmon lies under 5 eV.", "At 633 nm, by axis, ε is −2.9 + 17i nearly perpendicular to the ab plane, −0.54 + 9.2i along b and 3.0 + 14i at 10° from a. Depending on the polarisation, the reflectance runs from 42 to 54%, a contrast of 12 points.", "The absorption of a small sphere of it in water has no strong, clear peak between 0.5 and 5 eV, but rises to 67 μm² per μm³ by 5 eV. The sphere's plasmon needs ε₁ near −3.5 and a small ε₂.", "From 1.80 eV to 3.77 eV, ε₁ is negative for one polarisation and positive for another, and that is the widest of several such stretches. But to count as hyperbolic it has to be larger in size than ε₂ in both, and no such range is 0.05 eV wide. Within that stretch it comes nearest at 2.12 eV, where ε is −3.4 + 15i nearly perpendicular to the ab plane and 3.9 + 15i at 5° from a."]}, "run_times": {"this_property": ["r²SCAN single point with independent-particle optics (8 atoms, 336 k-points, 168-point k-mesh for the optics, 151 bands, k·p interpolation between the k-points): 3.2 min on 4 vCPUs (Intel Xeon)."]}}